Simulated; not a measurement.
{"molecule": "Sn(NH2)2", "what": "The cross section and rate for the ionisation of diamidotin by electrons, with its polarisability, in the gas", "formula": "H4N2Sn", "ligands": {"NH2": "amido"}, "about": "Each species is calculated as one molecule in vacuum, in its lowest form found. Molecules are chosen to fill series, and some have never been made.", "series": ["The ions of M(NH2)2, in the gas", "The ions of Sn(NH2)X, in the gas", "The ions of SnX2, in the gas", "The ions of SnHₙ(NH2)2, in the gas", "The ions of SnH₂₋ₙ(NH2)ₙ, in the gas", "The ions of SnMeₙ(NH2)2, in the gas", "The ions of SnMe₂₋ₙ(NH2)ₙ, in the gas", "The ions of SnFₙ(NH2)2, in the gas", "The ions of SnF₂₋ₙ(NH2)ₙ, in the gas", "The ions of SnClₙ(NH2)2, in the gas", "The ions of SnCl₂₋ₙ(NH2)ₙ, in the gas", "The ions of Sn(NH2)ₙ, in the gas", "The ions of Sn(NH2)₂₋ₙ(dmamp)ₙ, in the gas"], "method": {"structure": "The lowest form found of the neutral, a singlet, from starts that the learned potential OrbMol-v2 proposed. It was relaxed in ωB97X-D3(BJ), in PySCF.", "cross_section": "The binary-encounter-Bethe (BEB) model of Kim and Rudd (Phys. Rev. A 50, 3954), a formula with no fitted constant, on the binding and kinetic energies of Hartree–Fock orbitals from PySCF 2.15.1. Those are in def2-TZVP. The level with the largest share (99%) of the orbital that ωB97X-D3(BJ)'s ion lacks is moved to ωB97M-V's vertical ionisation energy, as is any that lies above that, and the others keep Hartree–Fock's energies, which are often too deep. The rates depend strongly on those levels, so they're rougher than the peak. It's the total over all the ions that a collision gives, but leaves out excitation followed by autoionisation. Orbitals of like energies are listed together. Atoms beyond Ne have that basis uncontracted, and SBKJC core potentials, after Huo and Kim (Chem. Phys. Lett. 319, 576). Ionisation from those cores is left out.", "on_G₀W₀'s_levels": "The same sum, on ωB97X-D3(BJ)'s orbitals in that basis, with their binding energies from PySCF's G₀W₀ (density-fitted, by analytic continuation), and with no level moved. Each estimates a band of the photoelectron spectrum, without spin–orbit coupling, though beyond about 20 eV a real band often breaks up into satellites. Levels that DFT puts deeper than 40 eV only keep DFT's energies, and are marked so. A level's make-up is Löwdin's, in the free atoms' orbitals.", "dipole_and_polarisability": "ωB97M-V without its VV10 term, in PySCF, with all electrons in x2c-TZVPPall and diffuse functions. The polarisability is the electronic part alone, from the dipole in small static fields."}, "checks_against_measurements": ["On 13 measured peak cross sections of main-group molecules (etchants, CO2 and halides of Si, Ga, Ge and Sn), BEB on Hartree–Fock's levels is off by a mean of 1.54 Å² (20.6%), and it misses the limits that were set beforehand (20% in values, 50% in their differences, and 85% of those with the right sign). Its mean signed error is -9.8%, and its largest is 3.71 Å². Its differences between related molecules are 38% off, and 10 of the 11 that are clearly not zero have the right sign. On those 13, BEB on G₀W₀'s levels is off by 22.7%, and misses the limits too. On 7 more (alcohols, oxides of nitrogen and C2H2), which are too few to judge, the two are off by 12.5% and 20.6%, or 16.1% and 19.5% with a rough value for SiMe4.", "The rates, and the cross sections away from the peak, aren't checked.", "On 240 measured photoelectron bands up to 20 eV, of 50 small closed-shell molecules with no metal (matched in order), G₀W₀ is off by a mean of 0.24 eV (1.6%) and at most 1.0 eV, which passes the limit of 3% that was set beforehand. On 58 measured first bands of closed shells, many with heavy atoms, G₀W₀ is off by a mean of 0.15 eV (1.3%) and at most 0.5 eV, which passes the limit of 3% that was set beforehand. Radicals' aren't checked.", "On 16 measured polarisabilities (of hydrides, halides, three metallocenes and OsO4), ωB97M-V is off by a mean of 0.31 Å³ (3.6%), which passes the limit of 6% that was set beforehand, as do its trends. It had no case like this one, so this counts as unchecked."], "doubts": ["Some of these results are doubtful; see the notes after them."], "vertical_ionisation_energy_eV": {"ωB97M-V": 8.96, "PBE0-D3(BJ)": 8.64, "r²SCAN-D4": 8.51, "B2GP-PLYP-D3(BJ)": 8.86, "CCSD(T)": 8.92}, "Hartree–Fock_orbitals_[binding_eV,kinetic_eV,electrons]": [[9.1, 17.4, 2], [10.0, 40.2, 2, "moved to the ionisation energy"], [10.9, 34.2, 2], [13.6, 38.4, 2], [16.8, 35.7, 2], [17.2, 26.9, 2], [17.4, 32.2, 2], [29.7, 48.6, 4], [422.3, 601.9, 4]], "BEB_cross_section_Å²": {"10 eV": 0.366, "12 eV": 1.25, "15 eV": 2.61, "20 eV": 4.69, "30 eV": 7.43, "50 eV": 9.4, "70 eV": 9.63, "100 eV": 9.15, "200 eV": 7.03, "500 eV": 4.03, "1000 eV": 2.42}, "its_peak": {"eV": 66, "Å²": 9.65}, "BEB_rate_coefficient_for_Maxwellian_electrons_m³_per_s": {"kT = 2 eV": {"value": 5.6e-16, "with_the_methods'_highest_and_lowest_ionisation_energies": [5.6e-16, 6.3e-16]}, "kT = 3 eV": {"value": 3.6e-15, "with_the_methods'_highest_and_lowest_ionisation_energies": [3.6e-15, 3.9e-15]}, "kT = 5 eV": {"value": 1.9e-14, "with_the_methods'_highest_and_lowest_ionisation_energies": [1.9e-14, 2e-14]}, "kT = 10 eV": {"value": 8e-14, "with_the_methods'_highest_and_lowest_ionisation_energies": [8e-14, 8.3e-14]}}, "on_G₀W₀'s_levels": {"G₀W₀_levels_[binding_eV,kinetic_eV,electrons,make-up]": [[9.0, 41.5, 2, "99% N 2p"], [9.2, 20.5, 2, "40% Sn 5s, 33% Sn 5p"], [10.0, 33.7, 2, "83% N 2p"], [12.7, 39.5, 2, "74% N 2p"], [15.8, 36.5, 2, "65% N 2p, 32% H 1s"], [16.0, 25.0, 2, "58% N 2p, 32% Sn 5s"], [16.2, 33.3, 2, "63% N 2p, 30% H 1s"], [25.7, 49.3, 4, "62% N 2s, 29% H 1s"], [391.1, 601.4, 4, "100% N 1s", "DFT's"]], "BEB_cross_section_Å²": {"10 eV": 0.325, "12 eV": 1.31, "15 eV": 2.76, "20 eV": 5.09, "30 eV": 8.03, "50 eV": 10.1, "70 eV": 10.3, "100 eV": 9.8, "200 eV": 7.52, "500 eV": 4.3, "1000 eV": 2.58}, "its_peak": {"eV": 64, "Å²": 10.4}, "BEB_rate_coefficient_for_Maxwellian_electrons_m³_per_s": {"kT = 2 eV": 5.8e-16, "kT = 3 eV": 3.8e-15, "kT = 5 eV": 2e-14, "kT = 10 eV": 8.7e-14}, "agreement": "Its first level, at 9.00 eV, is 1% above ωB97M-V's vertical ionisation energy. Its peak is 7% above that on Hartree–Fock's levels, and its rate at kT = 3 eV is 6% above theirs."}, "in_ωB97M-V": {"dipole_moment_D": 0.4, "mean_polarisability_Å³": 9.39}, "atoms_in_ωB97X-D3(BJ)_Å": "Sn 0.000 0.000 0.000; N -0.729 -0.555 -1.795; H -0.212 -0.451 -2.653; H -1.637 -0.961 -1.961; N -1.652 -0.549 1.014; H -2.484 -0.953 0.610; H -1.742 -0.451 2.013", "notes_on_the_results": {"doubts": ["In the reference determinant of B2GP-PLYP-D3(BJ), Sn(NH2)2⁺ at the neutral's structure is a mixture of spins (⟨S²⟩ is 0.90, against 0.75 for a pure doublet), which makes B2GP-PLYP-D3(BJ) less sure."]}, "run_times": ["ωB97X-D3(BJ) relaxations of a neutral species, with its vibrations, and its single points in four functionals and with spin–orbit coupling, and its ions at that structure, its Hartree–Fock orbitals and its dipole in small fields, in PySCF (7 atoms): 207 s on 4 vCPUs (AMD EPYC).", "ωB97X-D3(BJ) single points of a neutral and its cation, with the neutral's Hartree–Fock orbitals and G0W0 levels, in PySCF (7 atoms): 24 s on 4 vCPUs (Intel Xeon)."]}